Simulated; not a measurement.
{"series": "Splitting the dimer of M(SMe)4, in the gas", "what_changes": "the central atom, M", "about": "These values are gathered from the members' own records, and the series may have further members that aren't given here. A pair of members is compared in the methods that have both. The methods disagree on it if two put it in opposite orders, each by more than any stated margin, and it's otherwise too close to tell if one is within that margin. Signs are counted likewise. A percentage is null where the mean size is within the margin. Agreement between methods doesn't show that they're right.", "quantities": [{"quantity": "the reaction's enthalpy at 298 K, in kJ/mol", "methods_and_checks": ["Single points, in Gaussian bases, on PBE0-D3(BJ) structures, with shared vibrational and spin–orbit terms. CCSD(T) is in a triple-zeta basis, with MP2's correction to quadruple zeta. A member may never have been made. The check that follows covers only the members that are marked as within it. On 20 measured enthalpies of splitting dimers (halides of Li, Na, K, Al, Ga, In, Sn and Fe, and Al2Me6), ωB97M-V is off by a mean of 5 kJ/mol (3.1%), and passes the marks that were set beforehand."], "members": [{"member": "Ti(SMe)4", "note": "The dimer is bridged by 3 SMe.", "ωB97M-V": 128.7, "PBE0-D3(BJ)": 147.7, "r²SCAN-D4": 113.7, "ωB97M(2)": 153.5}, {"member": "Zr(SMe)4", "note": "The dimer is bridged by 3 SMe.", "ωB97M-V": 197.1, "PBE0-D3(BJ)": 200.2, "r²SCAN-D4": 168.2, "ωB97M(2)": 207.8}, {"member": "Hf(SMe)4", "note": "The dimer is bridged by 3 SMe.", "ωB97M-V": 178.8, "PBE0-D3(BJ)": 187.5, "r²SCAN-D4": 158.8, "ωB97M(2)": 192.6}, {"member": "V(SMe)4", "note": "The dimer is bridged by 3 SMe. In ωB97M-V the broken-symmetry singlet (a mixture of spins, with ⟨S²⟩ = 1.08 in ωB97M-V) of [V(SMe)4]2 is only 1 kJ/mol higher, which is too little to be sure of its spin.", "ωB97M-V": 112.8, "PBE0-D3(BJ)": 126.2, "r²SCAN-D4": 94.7, "ωB97M(2)": 141.4}], "agreement": {"margin": 4.0, "all methods": {"on_each_member's_sign": {"agree": 4, "disagree": 0}, "on_each_pair's_order": {"agree": 6, "disagree": 0}}, "PBE0-D3(BJ) against ωB97M-V": {"on_each_member's_sign": {"agree": 4, "disagree": 0}, "on_each_pair's_order": {"agree": 6, "disagree": 0}, "mean_difference": 11.0, "mean_absolute_difference_as_percent_of_the_mean_size": 7.2, "mean_absolute_difference_in_changes_between_members_as_percent_of_their_mean_size": 17.3}, "r²SCAN-D4 against ωB97M-V": {"on_each_member's_sign": {"agree": 4, "disagree": 0}, "on_each_pair's_order": {"agree": 6, "disagree": 0}, "mean_difference": -20.5, "mean_absolute_difference_as_percent_of_the_mean_size": 13.3, "mean_absolute_difference_in_changes_between_members_as_percent_of_their_mean_size": 14.4}, "ωB97M(2) against ωB97M-V": {"on_each_member's_sign": {"agree": 4, "disagree": 0}, "on_each_pair's_order": {"agree": 6, "disagree": 0}, "mean_difference": 19.5, "mean_absolute_difference_as_percent_of_the_mean_size": 12.6, "mean_absolute_difference_in_changes_between_members_as_percent_of_their_mean_size": 21.4}}}]}